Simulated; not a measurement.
{"formula": "Sc2Pd6Ga", "space_group": "R-3m", "property": "electric field gradients and quadrupole couplings", "method": {"name": "r²SCAN", "program": "our DFT code", "known_error": "In our tests on 74 crystals, 83 quadrupole couplings of various elements lay typically 10% from the measured ones, and within 25% four times in five, though small ones can be far off."}, "notes": ["The gradients are for atoms at rest. Vzz is the tensor's principal value of largest size. A coupling is the size of eQVzz/h, for the isotope's tabulated quadrupole moment Q (Stone, IAEA, INDC(NDS)-0833, 2021).", "The gradient at Pd is what is left of large parts that cancel. In our repeats of gradients over 0.3 × 10²¹ V/m² that passed our other checks, our DFT code's and VASP's sizes differed by over a quarter at 3 of 36 sites of Pd and 12 of 55 of Pt."], "caution": "Some of these results are doubtful; see the notes after them.", "structure": {"cell": {"a": 5.528, "c": 17.157}, "sites": [["Sc", "6c", 0, 0, 0.2767], ["Pd", "18h", 0.1627, 0.8373, 0.5649], ["Ga", "3a", 0, 0, 0]], "relaxed_in": "r²SCAN", "starting_structure": "a guess, made by putting other elements into a known structure and scaling its cell"}, "values": {"sites": {"Sc": {"Vzz_1e21_V_per_m2": 1.73, "asymmetry": 0.0, "isotope": "45Sc", "quadrupole_coupling_size_MHz": 9.2, "highest_NQR_line_MHz": 1.97}, "Pd": {"Vzz_1e21_V_per_m2": -9.35, "asymmetry": 0.29, "isotope": "105Pd", "quadrupole_coupling_size_MHz": 149, "highest_NQR_line_MHz": 44.0}, "Ga": {"Vzz_1e21_V_per_m2": -8.3, "asymmetry": 0.0, "Vzz_axis": "along c", "isotope": "69Ga", "quadrupole_coupling_size_MHz": 34.3, "highest_NQR_line_MHz": 17.2}}}, "ground_state": {"method": "r²SCAN", "program": "our DFT code", "energy_above_hull_meV_per_atom": 134, "magnetic_order": "none"}, "notes_on_the_results": {"notes": ["By Löwdin's projections, Ga's p orbital along the axis of Vzz holds 0.89 electrons, and the two across it 0.79 each on average. These counts move charge from anions to cations, so they compare only between sites with like neighbours, and to about 0.03 electron. In our tests an imbalance of under 0.2 electron followed the gradient poorly.", "At Sc and Pd, a coarser mesh of k-points may change the gradient by up to a quarter, or by 0.04 × 10²¹ V/m² where it is small."]}, "run_times": {"this_property": ["Our DFT code, r²SCAN single point with electric field gradients, 2 runs (9 atoms): 11 s (1,600 k-points) and 16 s (2,700 k-points) on 16 vCPUs (AMD EPYC).", "Our DFT code, r²SCAN single point (9 atoms, 675 k-points): 27 s on 4 vCPUs (AMD EPYC).", "Together these used 9.0 vCPU-minutes."]}}